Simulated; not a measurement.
{"step": "SiBr2CH3* → CH3* + SiBr2*", "face": "Mo(110)", "about": "Part of a network of reactions for the thermal atomic layer deposition of Mo on itself. The slab was cut from the crystal at rev-vdW-DF2's lattice (a = 3.149 Å), and is 6.7 Å thick, with its lowest 50% of atoms held. In rev-vdW-DF2's tests of this slab with Cl, CO and an adatom, a finer k-mesh than the energies' moved an energy of adsorption by up to 0.03 eV (1.5%), a wider cell (where the site was the same) by 0.02 eV (0.8%), and more held layers by 0.02 eV (0.9%), where the percentages are of those energies' mean size. ", "method": "Plane-wave PAW DFT in our DFT code. rev-vdW-DF2 made the structures and vibrations, from starts that learned potentials proposed, and r²SCAN+rVV10, optB88-vdW and RPBE are single points on those structures. optB88-vdW is close kin to rev-vdW-DF2, so their agreement shows little, and RPBE has no dispersion, so it binds large fragments too weakly. A star marks what is adsorbed. Each fragment is alone in its cell on a clean face, where a film that grows is crowded and rough. Energies are electronic, with no zero-point energy unless they say so. The slab is Mo64, with its lowest 32 atoms held, in a cell of 1.12 nm² by 25 Å, with a dipole correction. Its k-mesh is 2×2 shifted for structures and 3×3 for energies, which are extrapolated from a Gaussian smearing of 0.2 eV. Each energy had a search for lower electronic states. rev-vdW-DF2's also tested for a magnet, and the other methods have spin only where it found one. Wavenumbers are with the slab held still, so by the reduced mass the stretch of a bond to one of its atoms is too low, by up to about half where that atom is much the lighter. Reactants and products are each at their lowest found, and apart, from runs that aren't among those timed here. Atoms count as bonded within 1.22 times the sum of their covalent radii plus 0.1 Å, and hollows of different stacking aren't told apart.", "search": "The learned potential PET-MAD began 36 scans and 80 guesses with the bonds half made, and refined the lowest, which it also tried at 24 other places. Another learned potential climbed from 32 copies of the lowest tops. DFT tried 4 of the lowest paths, and a lower one may exist. Moves between sites and conformers are taken to be faster than the step. One calculator jumped between all these structures, which is the likely cause of any warning on its trajectory's energy.", "known_errors": ["Against 15 barriers of small molecules on Ru, Rh, Ir and NiAl, derived from measurements (three are those of functionals that match molecular beams, one of them RPBE), the mean absolute error was 0.41 eV (46% of the mean size) in rev-vdW-DF2, 0.50 (55%) in r²SCAN+rVV10, 0.35 (39%) in optB88-vdW and 0.16 (18%) in RPBE. On average rev-vdW-DF2 put the 7 from the gas 0.56 eV (77%) too low, the 5 splittings on the surface 0.29 eV (31%) too low and the 3 recombinations 0.28 eV (22%) too high. In rev-vdW-DF2, 29 differences between them of over 0.2 eV (0.87 on average) were 58% off, and 86% had the right sign. So rev-vdW-DF2 missed our pass mark (0.2 eV and 25%, with differences under 50% off and 85% right in sign). RPBE met it. Trends between faces are barely tested. No measured case had a halogen, a precursor or a large ligand, or was on Mo or a silicide.", "A random 162 steps were searched again on PET-MAD alone, about three times as hard and from another seed. In rev-vdW-DF2 its top was over 0.1 eV lower (about 14% of a typical barrier) in 24, and that much higher in 11. Only 10 of the lower ones were converged saddles that lead to the products, and those were at most 0.5 eV lower.", "As a test of the program alone, VASP made r²SCAN+rVV10 single points on the same structures for 1099 steps of smaller fragments without spin. Its barriers differed from our DFT code's by a mean 0.004 eV (0.6% of their mean size), and by at most 0.03."], "outcome": "On the lowest proposed path DFT couldn't converge this step's saddle, so the barrier is only an estimate, which may be too high or too low. The top is no stationary point: DFT relaxed it with its reacting coordinates held where PET-MAD's path was highest, and with springs on any other bond within the adsorbate that was about to part. ", "reaction_energy_eV": {"rev-vdW-DF2": -1.45, "r²SCAN+rVV10": -1.69, "optB88-vdW": -1.28, "RPBE": -1.41, "range": "0.41 eV, 28% of their mean size (0.41 eV without RPBE)", "signs": "agree"}, "in_rev-vdW-DF2": {"apart": {"SiBr2CH3*": "Br to 3 Mo; Br to 2 Mo", "SiBr2*": "Br to 1 Mo (×2); Si to 4 Mo", "CH3*": "C to 3 Mo"}, "at_the_top": {"bonds_to_the_slab_Å": {"Br6–Mo(s)": [2.74, 2.75], "Br7–Mo(s)": [2.72, 2.74]}, "own_bonds_Å": {"C1–H2": 1.1, "C1–H3": 1.1, "C1–H4": 1.12, "C1–Si5": 1.95, "Si5–Br6": 2.61, "Si5–Br7": 2.57}, "bader_charge_e": -0.68, "bader_charges_e": {"C1": -0.71, "H2": 0.03, "H3": 0.03, "H4": -0.04, "Si5": 1.1, "Br6": -0.55, "Br7": -0.54}, "work_function_eV": {"clean": 4.84, "with_it": 4.32}, "d_band_centre_of_the_bonded_atoms_when_clean_eV": -0.21, "largest_move_of_a_slab_atom_Å": 0.1, "wavenumbers_cm-1": "12i 38 65 73 80 106 118 126 146 186 209 254 545 671 743 1138 1324 1361 2633 2957 3017", "structure_Å": "C1 0.00 0.00 3.14; H2 0.07 1.09 3.02; H3 -0.86 -0.24 3.79; H4 -0.20 -0.48 2.14; Si5 1.63 -0.79 3.87; Br6 3.19 0.61 2.32; Br7 1.46 -2.85 2.34; Mo(s) 1.88 0.18 -0.05; Mo(s) 4.66 0.04 0.06; Mo(s) 0.02 -2.45 0.04; Mo(s) 2.83 -2.54 0.01"}}, "notes": ["Past the top further bonds part, to give CH3* + 2 Br* + Si*, so the path doesn't end at the equation's products, and any backward rate follows only from detailed balance."], "run_times": ["a search for a fragment's poses with the learned potential PET-MAD (71 atoms): 361 s on 16 vCPUs (Intel Xeon).", "a search for a step's saddles with the learned potential PET-MAD (71 atoms): 3,421 s on 16 vCPUs (Intel Xeon).", "rev-vdW-DF2 search for a saddle and its ends in our DFT code, with the learned potential PET-MAD choosing the steps, 2 runs (71 atoms): 1,541 to 16,738 s each on 16 vCPUs (Intel Xeon).", "rev-vdW-DF2 relaxation of a slab in our DFT code (64 atoms): 29 s on 16 vCPUs (AMD EPYC).", "rev-vdW-DF2 single point on a slab in our DFT code, with a search for lower electronic states, 3 runs (64 to 71 atoms): 20 to 924 s each on 16 vCPUs (AMD EPYC, Intel Xeon).", "r²SCAN+rVV10 single point on a slab in our DFT code, with a search for lower electronic states, 2 runs (64 to 71 atoms): 166 to 259 s each on 16 vCPUs (AMD EPYC, Intel Xeon).", "optB88-vdW single point on a slab in our DFT code, with a search for lower electronic states, 2 runs (64 to 71 atoms): 41 to 57 s each on 16 vCPUs (AMD EPYC).", "RPBE single point on a slab in our DFT code, with a search for lower electronic states, 2 runs (64 to 71 atoms): 45 to 65 s each on 16 vCPUs (AMD EPYC, Intel Xeon).", "searches for saddles and their ends with a learned potential, and not DFT (71 atoms): 22 s on one shared H100.", "rev-vdW-DF2 force constants of an adsorbate by finite differences in our DFT code, 2 runs (71 atoms): 390 to 772 s each on 16 vCPUs (AMD EPYC, Intel Xeon)."]}